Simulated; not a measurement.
{"reaction": "TaF4(NMe2) → TaF3(NMe2) + F", "what": "Loss of F from (dimethylamido)tetrafluorotantalum as a radical, in the gas", "ligands": {"NMe2": "dimethylamido"}, "about": "Each species is calculated as one uncharged molecule in vacuum, in its lowest form found, whatever its form in a real solid, liquid or vapour. Molecules are chosen to fill series, and some have never been made.", "series": ["Loss of F from TaF4Z as a radical, in the gas"], "method": {"program": "The DFT code, in Gaussian basis sets, with all electrons and scalar relativity (X2C).", "structures": "Shapes, conformers and spins were searched with the learned potential OrbMol-v2. The lowest few of each spin were then relaxed in PBE0-D3(BJ), which also gave the harmonic vibrations. That used x2c-TZVPPall on C and H, and the energies' basis on other atoms.", "energies": "Single points on those structures, each with a search for lower electronic states, in x2c-TZVPPall (quadruple zeta from K on) with added diffuse functions, and with no counterpoise correction. Open shells are unrestricted, and so is a singlet where that lowers it. Each species has the spin that is lowest in ωB97M-V, which is the main method. ωB97M(2) is a double hybrid. Its second-order term can fail badly for a partly filled d shell, above all in the first row.", "CCSD(T)": "On restricted Hartree–Fock orbitals, in x2c-TZVPPall, plus MP2's change on going to x2c-QZVPPall with added diffuse functions. Hf to Hg instead have cc-pwCVTZ-PP and cc-pwCVQZ-PP, with core potentials. The valence is correlated, with any shells just under it, and the rest is frozen. It isn't extrapolated to a complete basis.", "thermal_terms": "An ideal gas at 1 bar, of rigid rotors with PBE0-D3(BJ)'s unscaled harmonic vibrations. The entropy of modes under about 100 cm⁻¹ is damped by Grimme's formula. Only one conformer counts, so entropies and free energies of floppy molecules are rough. All the methods share these terms, and the spin–orbit shift.", "charges_and_bond_orders": "Intrinsic charges and spin populations come from the DFT code's own form of intrinsic atomic orbitals, and bond orders are Wiberg–Mayer indices in similar orbitals.", "spin_orbit_coupling": "Its shift is that of self-consistent two-component PBE0, in a triple-zeta basis with spin–orbit core potentials on heavy atoms. A light degenerate radical has its first-order lowering instead, and a free F, Cl or Br atom has its hydride's shift plus that lowering (an atom's from the DFT code's built-in PBE atom)."}, "check_against_measurements": "On 30 measured transition metals' bond enthalpies (nearly all to F, Cl or methyl, and none of them to Zr or Hf), ωB97M-V is off by a mean of 18 kJ/mol (4.8%), and passes the marks that were set beforehand. Its changes between like molecules are 23% off, and 47 of the 49 clear ones have the right sign. The other methods' mean errors are PBE0-D3(BJ) 3.7%, r²SCAN-D4 6.2%, ωB97M(2) 5.3%, CCSD(T) 3.8% on 25. CCSD(T)'s leaves out 1 case with a free Cu atom or opposed spins, withheld by a rule made after this check showed that such values can be far off.", "check_of_the_search": "Of 139 random reactions that were searched again, with 2.5 times the effort and other random starts, 0 of 263 species and 2 of 32 saddles came out over 4 kJ/mol lower. The largest fall in a barrier was 41 kJ/mol (13%). The reaction enthalpies moved by a mean of 0.1 kJ/mol (0.04%). That leaves out 1 whose repeat hadn't ended.", "products_less_reactants": {"enthalpy_at_298_K_kJ_per_mol": {"ωB97M-V": 585.5, "PBE0-D3(BJ)": 570.2, "r²SCAN-D4": 590.1, "ωB97M(2)": 589.0, "CCSD(T)": 596.2}, "agreement": "The 5 values agree on its sign. They span 26 kJ/mol, or 4% of ωB97M-V's.", "its_parts_kJ_per_mol": {"ωB97M-V electronic energy": 594.1, "spin–orbit shift": -2.7, "PBE0-D3(BJ) zero-point energy": -9.5, "heating to 298 K": 3.6}, "PBE0-D3(BJ)_entropy_at_298_K_J_per_mol_K": 150, "ωB97M-V_Gibbs_energy_at_1_bar_kJ_per_mol": {"298 K": 541, "500 K": 510, "700 K": 479}, "D3(BJ)_dispersion's_part_of_PBE0's_value_kJ_per_mol": 3.0}, "the_broken_bond_in_PBE0-D3(BJ)": {"ligand": "F", "distances_Å": {"Ta–F": 1.881}, "bond_order": 0.79, "relaxed_force_constant_N_per_m": 421, "ligand's_intrinsic_charge_e": -0.48, "ligand's_Bader_charge_e": -0.69, "electronic_energy_to_part_the_unrelaxed_fragments_kJ_per_mol": 666, "their_relaxation_afterwards_kJ_per_mol": {"the rest": -87, "the ligand": 0}}, "ceilings_on_the_rate": {"method": "A rough ceiling, as no path was searched: the equilibrium constant, times the rate at which the two products would rejoin if every collision of hard spheres 5 Å across did so, and at most kT/h. A barrier to rejoining, a change of spin or the need to line up makes the real rate lower, perhaps by powers of ten. It's the forward rate alone, in the high-pressure limit, so a small molecule at a reactor's pressure can be far slower, and a surface far faster. The rates aren't checked against measurements, and an error of 10 kJ/mol changes one 8-fold at 300 °C. The methods share their entropies, whose error can be tenfold too, and isn't in the spread.", "200 °C": {"log10_of_the_rate_per_s": {"ωB97M-V": -46.8, "PBE0-D3(BJ)": -45.1, "r²SCAN-D4": -47.3, "ωB97M(2)": -47.2, "CCSD(T)": -48.0}, "spread_across_methods_in_powers_of_ten": 2.9, "in_ωB97M-V": {"set_by": "the products' parting", "ΔH_kJ_per_mol": 586, "log10_of_the_prefactor_of_exp(−ΔH/RT)_per_s": 17.9}}, "300 °C": {"log10_of_the_rate_per_s": {"ωB97M-V": -35.5, "PBE0-D3(BJ)": -34.2, "r²SCAN-D4": -36.0, "ωB97M(2)": -35.9, "CCSD(T)": -36.5}, "spread_across_methods_in_powers_of_ten": 2.4, "in_ωB97M-V": {"set_by": "the products' parting", "ΔH_kJ_per_mol": 586, "log10_of_the_prefactor_of_exp(−ΔH/RT)_per_s": 17.9}}, "400 °C": {"log10_of_the_rate_per_s": {"ωB97M-V": -27.6, "PBE0-D3(BJ)": -26.4, "r²SCAN-D4": -28.0, "ωB97M(2)": -27.9, "CCSD(T)": -28.5}, "spread_across_methods_in_powers_of_ten": 2.0, "in_ωB97M-V": {"set_by": "the products' parting", "ΔH_kJ_per_mol": 586, "log10_of_the_prefactor_of_exp(−ΔH/RT)_per_s": 17.8}}}, "species": [{"species": "TaF4(NMe2)", "name": "(dimethylamido)tetrafluorotantalum", "formula": "C2H6F4NTa", "spin": "singlet", "starts_relaxed": {"by the learned potential": 24, "by DFT, until clearly higher": 1}, "in_PBE0-D3(BJ)": {"bonds_to_the_centre": [{"ligand": "F", "count": 2, "distances_Å": {"Ta–F": 1.881}, "bond_order": 0.79, "relaxed_force_constant_N_per_m": 421, "ligand's_intrinsic_charge_e": -0.48}, {"ligand": "F", "count": 2, "distances_Å": {"Ta–F": 1.869}, "bond_order": 0.78, "relaxed_force_constant_N_per_m": 430, "ligand's_intrinsic_charge_e": -0.48}, {"ligand": "NMe2", "count": 1, "distances_Å": {"Ta–N": 1.937}, "bond_order": 1.12, "relaxed_force_constant_N_per_m": 398, "ligand's_intrinsic_charge_e": -0.16}], "angles_degrees": {"F–Ta–F": [89, 130, 174], "F–Ta–N": [93, 115]}, "centre's_charge_e": {"intrinsic": 2.1, "Bader": 3.11}, "dipole_moment_D": 3.68, "highest_filled_level_eV": -7.88, "orbital_gap_eV": 5.75, "zero_point_energy_kJ_per_mol": 240.1, "entropy_at_298_K_J_per_mol_K": 429, "strongest_harmonic_infrared_bands_[cm⁻¹,km/mol]": [[640, 241], [671, 181], [697, 90], [1016, 141], [3026, 106]], "atoms_Å": "Ta 0.000 0.000 0.000; F 0.525 -1.688 0.644; F -0.339 1.752 -0.594; F 1.282 -0.161 -1.351; F 0.165 0.665 1.739; C -2.793 0.208 -1.114; N -1.773 -0.616 -0.476; C -2.270 -1.967 -0.244; H -2.432 1.218 -1.288; H -3.081 -0.234 -2.073; H -3.684 0.255 -0.480; H -3.155 -1.933 0.399; H -2.559 -2.425 -1.195; H -1.516 -2.589 0.229"}}, {"species": "TaF3(NMe2)", "name": "(dimethylamido)trifluorotantalum", "formula": "C2H6F3NTa", "spin": "doublet", "⟨S²⟩_in_ωB97M-V": 0.752, "starts_relaxed": {"by the learned potential": 16, "by DFT, until clearly higher": 2}, "in_PBE0-D3(BJ)": {"bonds_to_the_centre": [{"ligand": "F", "count": 2, "distances_Å": {"Ta–F": 1.883}, "bond_order": 0.78, "relaxed_force_constant_N_per_m": 416, "ligand's_intrinsic_charge_e": -0.51}, {"ligand": "F", "count": 1, "distances_Å": {"Ta–F": 1.871}, "bond_order": 0.84, "relaxed_force_constant_N_per_m": 444, "ligand's_intrinsic_charge_e": -0.47}, {"ligand": "NMe2", "count": 1, "distances_Å": {"Ta–N": 1.926}, "bond_order": 1.1, "relaxed_force_constant_N_per_m": 426, "ligand's_intrinsic_charge_e": -0.18}], "angles_degrees": {"F–Ta–F": [98, 137], "F–Ta–N": [99, 132]}, "centre's_charge_e": {"intrinsic": 1.67, "Bader": 2.55}, "centre's_intrinsic_spin_population": 0.96, "dipole_moment_D": 3.87, "highest_filled_level_eV": -5.44, "orbital_gap_eV": 3.76, "zero_point_energy_kJ_per_mol": 230.6, "entropy_at_298_K_J_per_mol_K": 420, "strongest_harmonic_infrared_bands_[cm⁻¹,km/mol]": [[643, 239], [671, 136], [949, 53], [3006, 65], [3037, 50]], "atoms_Å": "Ta 0.000 0.000 0.000; F -0.064 -0.913 1.646; F -1.164 0.348 -1.439; F 0.086 1.740 0.681; C 2.665 -0.997 -1.360; N 1.306 -1.085 -0.910; C 0.629 -2.337 -1.181; H 2.731 -1.128 -2.447; H 3.289 -1.765 -0.889; H 3.076 -0.019 -1.107; H -0.410 -2.309 -0.798; H 0.550 -2.537 -2.254; H 1.113 -3.182 -0.679"}}, {"species": "F", "name": "fluorine atom", "formula": "F", "smiles": "[F]", "spin": "doublet", "⟨S²⟩_in_ωB97M-V": 0.752}], "run_times": ["search over shapes, conformers and spins, with the learned potential OrbMol-v2, 2 runs (13 to 14 atoms): 26 to 38 s each on 4 vCPUs (Intel Xeon).", "PBE0-D3(BJ) relaxations and vibrations, in the DFT code, 2 runs (13 to 14 atoms): 228 to 452 s each on 8 vCPUs (AMD EPYC).", "single points in four functionals, with PBE0's charges and bond orders, in the DFT code, 2 runs (13 to 14 atoms): 131 to 211 s each on 8 vCPUs (AMD EPYC).", "PBE0-D3(BJ) relaxations and vibrations, in the DFT code (1 atoms): 4 s on 4 vCPUs (AMD EPYC).", "single points in four functionals, with PBE0's charges and bond orders, in the DFT code (1 atoms): 3 s on 4 vCPUs (AMD EPYC).", "PBE0 single points without and with spin–orbit coupling, in the DFT code (14 atoms): 11 s on 8 vCPUs (AMD EPYC).", "CCSD(T) in a triple-zeta basis, and MP2 in a quadruple-zeta one, in the DFT code (14 atoms): 412 s on 16 vCPUs (AMD EPYC).", "PBE0 single points without and with spin–orbit coupling, in the DFT code, 2 runs (2 to 13 atoms): 3 to 85 s each on 4 vCPUs (AMD EPYC).", "CCSD(T) in a triple-zeta basis, and MP2 in a quadruple-zeta one, in the DFT code, in which at least one calculation stopped for want of memory (13 atoms): 201 s on 16 vCPUs (AMD EPYC).", "CCSD(T) in a triple-zeta basis, and MP2 in a quadruple-zeta one, in the DFT code (13 atoms): 739 s on 32 vCPUs (AMD EPYC).", "CCSD(T) in a triple-zeta basis, and MP2 in a quadruple-zeta one, in the DFT code (1 atoms): 4 s on 4 vCPUs (AMD EPYC).", "PBE0-D3(BJ) single points of the two unrelaxed fragments, in the DFT code (13 atoms): 32 s on 4 vCPUs (AMD EPYC)."]}